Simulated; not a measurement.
{"step": "SiH2SiH2* → 2 SiH2*", "face": "tetragonal WSi₂(112)", "about": "Part of a network of reactions for the thermal atomic layer deposition of WSi2 on itself. The slab was cut from the crystal at rev-vdW-DF2's lattice (a = 3.226, c = 7.858 Å), and is 8.4 Å thick, with its lowest 57% of atoms held and Si outermost. In rev-vdW-DF2 it had the lowest surface energy of 19 endings of 9 low-index faces that aren't polar, each in its smallest cell, at chemical potentials midway between those of the film's equilibria with its two neighbouring solids. In rev-vdW-DF2's tests of this slab with Cl, CO and an adatom, a finer k-mesh than the energies' moved an energy of adsorption by up to 0.005 eV (0.3%), a wider cell (where the site was the same) by 0.04 eV (2.4%), and more held layers by 0.09 eV (5.5%), where the percentages are of those energies' mean size. Its outer atoms shift off their symmetric places, in patterns that lie within 0.02 eV a cell of one another. The film is taken to be this form of the crystal, though it may grow in another, or be amorphous.", "method": "Plane-wave PAW DFT in our DFT code. rev-vdW-DF2 made the structures and vibrations, from starts that learned potentials proposed, and r²SCAN+rVV10, optB88-vdW and RPBE are single points on those structures. optB88-vdW is close kin to rev-vdW-DF2, so their agreement shows little, and RPBE has no dispersion, so it binds large fragments too weakly. A star marks what is adsorbed. Each fragment is alone in its cell on a clean face, where a film that grows is crowded and rough. Energies are electronic, with no zero-point energy unless they say so. The slab is W24Si60, with its lowest 48 atoms held, in a cell of 1.24 nm² by 25 Å, with a dipole correction. Its k-mesh is 2×2 shifted for structures and 3×3 for energies, which are extrapolated from a Gaussian smearing of 0.2 eV. Each energy had a search for lower electronic states. rev-vdW-DF2's also tested for a magnet, and the other methods have spin only where it found one. Wavenumbers are with the slab held still, so by the reduced mass the stretch of a bond to one of its atoms is too low, by up to about half where that atom is much the lighter. Reactants and products are each at their lowest found, and apart, from runs that aren't among those timed here. Atoms count as bonded within 1.22 times the sum of their covalent radii plus 0.1 Å, and hollows of different stacking aren't told apart.", "search": "The learned potential PET-MAD began 18 scans and 40 guesses with the bonds half made, and refined the lowest, which it also tried at 24 other places. Another learned potential climbed from 32 copies of the lowest tops. DFT tried 3 of the lowest paths, and a lower one may exist. Moves between sites and conformers are taken to be faster than the step. One calculator jumped between all these structures, which is the likely cause of any warning on its trajectory's energy.", "known_errors": ["Against 15 barriers of small molecules on Ru, Rh, Ir and NiAl, derived from measurements (three are those of functionals that match molecular beams, one of them RPBE), the mean absolute error was 0.41 eV (46% of the mean size) in rev-vdW-DF2, 0.50 (55%) in r²SCAN+rVV10, 0.35 (39%) in optB88-vdW and 0.16 (18%) in RPBE. On average rev-vdW-DF2 put the 7 from the gas 0.56 eV (77%) too low, the 5 splittings on the surface 0.29 eV (31%) too low and the 3 recombinations 0.28 eV (22%) too high. In rev-vdW-DF2, 29 differences between them of over 0.2 eV (0.87 on average) were 58% off, and 86% had the right sign. So rev-vdW-DF2 missed our pass mark (0.2 eV and 25%, with differences under 50% off and 85% right in sign). RPBE met it. Trends between faces are barely tested. No measured case had a halogen, a precursor or a large ligand, or was on Mo or a silicide.", "A random 162 steps were searched again on PET-MAD alone, about three times as hard and from another seed. In rev-vdW-DF2 its top was over 0.1 eV lower (about 14% of a typical barrier) in 24, and that much higher in 11. Only 10 of the lower ones were converged saddles that lead to the products, and those were at most 0.5 eV lower.", "As a test of the program alone, VASP made r²SCAN+rVV10 single points on the same structures for 1099 steps of smaller fragments without spin. Its barriers differed from our DFT code's by a mean 0.004 eV (0.6% of their mean size), and by at most 0.03."], "outcome": "The top is a saddle that was converged on DFT's forces, with a negative curvature along its mode. DFT relaxations from its two sides gave the structures before and after it. Those could stop at 0.05 eV/Å, so either may be a shelf and no true minimum.", "top_above_the_reactants_eV": {"rev-vdW-DF2": 0.84, "r²SCAN+rVV10": 0.89, "optB88-vdW": 0.93, "RPBE": 1.04, "range": "0.20 eV, 22% of their mean size (0.09 eV without RPBE)"}, "reaction_energy_eV": {"rev-vdW-DF2": -0.17, "r²SCAN+rVV10": -0.31, "optB88-vdW": -0.04, "RPBE": 0.09, "range": "0.40 eV, 262% of their mean size (0.27 eV without RPBE)", "signs": "differ, but only by RPBE's"}, "rates": {"about": "By transition-state theory, at kT/h over the highest in free energy of the top and the two sides, with no tunnelling, diffusion or count of equivalent paths. Where two fragments meet, a constant is per site, and is to be multiplied by both coverages. The adsorbate's atoms vibrate harmonically on a rigid slab, with imaginary modes and those under 50 cm⁻¹ raised to that, which understates the entropy of what is loosely bound.", "°C": [200, 300, 400], "forward": {"rev-vdW-DF2_zero_point_change_to_the_top_eV": -0.05, "rev-vdW-DF2_prefactor_over_the_top_at_300_°C_per_s": "4.6e+12", "log10_rate_constant_per_s": {"rev-vdW-DF2": [4.2, 5.7, 6.8], "r²SCAN+rVV10": [3.7, 5.3, 6.5], "optB88-vdW": [3.2, 4.9, 6.1], "RPBE": [2.1, 4.0, 5.3], "range": [2.1, 1.7, 1.5], "range_without_RPBE": [1.0, 0.8, 0.7]}}, "backward": {"rev-vdW-DF2_zero_point_change_to_the_top_eV": -0.05, "rev-vdW-DF2_prefactor_over_the_top_at_300_°C_per_s": "9.7e+12", "log10_rate_constant_per_s": {"rev-vdW-DF2": [2.7, 4.5, 5.8], "r²SCAN+rVV10": [0.7, 2.9, 4.5], "optB88-vdW": [3.1, 4.9, 6.1], "RPBE": [3.3, 5.1, 6.3], "range": [2.6, 2.2, 1.8], "range_without_RPBE": [2.4, 2.0, 1.6]}}}, "in_rev-vdW-DF2": {"apart": {"SiH2SiH2*": "Si to 1 Si (×2)", "SiH2*": "Si to 1 Si and 1 W"}, "along_the_path": {"before": {"eV_against_the_top_on_the_structures_mesh": -0.59, "parting_Si1–Si4_Å": 2.37, "bonded": "Si to 1 Si and 1 W; Si to 1 Si"}, "top": {"eV_against_the_top_on_the_structures_mesh": 0.0, "parting_Si1–Si4_Å": 3.07, "bonded": "Si to 1 Si and 1 W; Si to 1 Si"}, "after": {"eV_against_the_top_on_the_structures_mesh": -1.02, "parting_Si1–Si4_Å": 4.5, "bonded": "Si to 1 Si and 1 W (×2)"}}, "at_the_top": {"bonds_to_the_slab_Å": {"Si1–Si(s)": [2.36], "Si1–W(s)": [2.59], "Si4–Si(s)": [2.28]}, "own_bonds_Å": {"Si1–H2": 1.5, "Si1–H3": 1.5, "Si4–H5": 1.5, "Si4–H6": 1.5}, "bader_charge_e": 0.07, "bader_charges_e": {"Si1": 1.4, "H2": -0.64, "H3": -0.64, "Si4": 1.21, "H5": -0.63, "H6": -0.64}, "work_function_eV": {"clean": 4.63, "with_it": 4.57}, "d_band_centre_of_the_bonded_atoms_when_clean_eV": -0.31, "largest_move_of_a_slab_atom_Å": 0.22, "wavenumbers_cm-1": "145i 62 112 177 256 269 304 377 449 459 485 556 857 882 2087 2094 2113 2126", "structure_Å": "Si1 0.00 0.00 1.39; H2 0.91 -0.85 2.23; H3 -0.98 0.75 2.24; Si4 1.98 2.22 2.18; H5 1.35 3.55 2.42; H6 3.17 2.05 3.07; W(s) 0.27 0.29 -1.17; Si(s) -1.24 -1.55 0.12; Si(s) 2.21 1.65 -0.02"}}, "run_times": ["a search for a fragment's poses with the learned potential PET-MAD (90 atoms): 171 s on 16 vCPUs (AMD EPYC).", "a search for a step's saddles with the learned potential PET-MAD (90 atoms): 1,243 s on 16 vCPUs (AMD EPYC).", "rev-vdW-DF2 search for a saddle and its ends in our DFT code, with the learned potential PET-MAD choosing the steps, 2 runs (90 atoms): 386 to 430 s each on 16 vCPUs (AMD EPYC).", "rev-vdW-DF2 relaxation of a slab in our DFT code (84 atoms): 26 s on 16 vCPUs (AMD EPYC).", "rev-vdW-DF2 single point on a slab in our DFT code, with a search for lower electronic states, 3 runs (84 to 90 atoms): 16 to 193 s each on 16 vCPUs (AMD EPYC).", "r²SCAN+rVV10 single point on a slab in our DFT code, with a search for lower electronic states, 2 runs (84 to 90 atoms): 82 to 86 s each on 16 vCPUs (AMD EPYC).", "optB88-vdW single point on a slab in our DFT code, with a search for lower electronic states, 2 runs (84 to 90 atoms): 29 to 32 s each on 16 vCPUs (AMD EPYC).", "RPBE single point on a slab in our DFT code, with a search for lower electronic states, 2 runs (84 to 90 atoms): 19 to 32 s each on 16 vCPUs (AMD EPYC).", "searches for saddles and their ends with a learned potential, and not DFT (90 atoms): 25 s on one shared H100.", "rev-vdW-DF2 force constants of an adsorbate by finite differences in our DFT code (90 atoms): 402 s on 16 vCPUs (AMD EPYC)."]}